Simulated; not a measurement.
{"formula": "CaIr3P2", "space_group": "C2/m", "property": "orbital make-up of the electronic states", "method": {"name": "r²SCAN, with Löwdin's projections of the states", "program": "our DFT code", "known_error": "In our tests on 61 crystals, our DFT code and VASP agreed within 0.05 eV on a centre and 1 point on a share nine times in ten, but another choice of orbitals often changes a share by 10 to 60% of itself, and typically moves a centre by 0.1 eV, or by 0.3 for an early metal's d and 0.7 for a metal's p."}, "notes": ["Our DFT code projects the states on free atoms' orbitals, made orthogonal by Löwdin's method, and our own script averages over energy, so counts and shares are approximate.", "A shell's centre is the mean energy of the middle 80% of its filled states, over all its element's atoms, and its marks are the means around their 10% and 90% points. Its count includes its share of the bonds, so a formally empty shell has one too.", "Energies are from the Fermi level, and states are counted down to −12 eV, or −17 for P 3p. A shell may have gaps between its marks, so its centre is a mean and needn't be a level. Weight in a distant band can pull a mark far out, and the centre too.", "Densities of states are of both spins, and are converged to about 5%, except beside narrow peaks and in dips. Those at the Fermi level are averaged over about 0.1 eV, so beside a steep edge they take in its tail.", "The rest of the states lies in shells that aren't named, such as most elements' outer s, or in no orbital, as between the atoms. Most metals' empty p shells aren't projected on, so their neighbours' counts and shares take in part of that weight.", "The empty d shell of Ca is projected on for the shares, and not for the counts.", "The d shell of Ca is wide enough to take in part of the neighbours' states, so its weight at the Fermi level can be too high.", "These states are calculated without spin–orbit coupling, which would split Ir 5d."], "values": {"filled_shells": {"Ir 5d": {"electrons_per_atom": 8.0, "centre_eV": -3.33, "lower_mark_eV": -6.4, "upper_mark_eV": -1.1}, "P 3p": {"electrons_per_atom": 3.6, "centre_eV": -5.48, "lower_mark_eV": -8.0, "upper_mark_eV": -1.7}}, "states_at_the_fermi_level_per_eV_per_atom": 0.3, "mean_states_per_eV_per_atom_in_ranges_from_the_fermi_level": {"−1.5 to 0 eV": 0.6, "−0.3 to 0 eV": 0.31, "0 to 0.3 eV": 0.28, "0 to 1.5 eV": 0.33}, "shares_at_the_fermi_level_percent": {"Ir 5d": 60, "P 3p": 19, "Ca 3d": 9, "the rest": 12}, "states_at_the_fermi_level_per_eV_per_atom_of_its_element": {"Ca 3d": 0.16, "Ir 5d": 0.36, "P 3p": 0.17}}, "structure": {"cell": {"a": 15.644, "b": 3.884, "c": 9.717, "beta": 107.16}, "sites": [["Ca", "2a", 0, 0, 0], ["Ca", "4i", 0.1563, 0, 0.6931], ["Ir", "2d", 0, 0.5, 0.5], ["Ir", "4i", 0.0355, 0, 0.314], ["Ir", "4i", 0.222, 0, 0.3988], ["Ir", "4i", 0.3221, 0, 0.049], ["Ir", "4i", 0.3674, 0, 0.7899], ["P", "4i", 0.2, 0, 0.138], ["P", "4i", 0.3635, 0, 0.5495], ["P", "4i", 0.4581, 0, 0.2206]], "relaxed_in": "r²SCAN", "starting_structure": "a calculated one from the Alexandria database"}, "ground_state": {"method": "r²SCAN", "program": "our DFT code", "energy_above_hull_meV_per_atom": 46, "magnetic_order": "none"}, "notes_on_the_results": {"notes": ["Within 1.5 eV of the Fermi level the density of states, per eV and atom and averaged over about 0.1 eV, is highest (1.12) at the lower end of that range. Within 1.5 eV of the Fermi level it is lowest (0.21) at +0.55 eV."]}, "run_times": {"this_property": ["Our DFT code, r²SCAN single point with density of states, 2 runs (18 atoms, 400 k-points, 2,268-point k-mesh for the density of states): 1.7 to 1.8 min each on 16 vCPUs (AMD EPYC).", "Of these, the runs added for the analysis of the shells (methods run: r²SCAN) used 29 vCPU-minutes.", "Of these, the runs added for the analysis of the Fermi level (methods run: r²SCAN) used 27 vCPU-minutes.", "A calculation may also rest on runs that weren't added for it."]}}